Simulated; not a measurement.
{"formula": "CePd2Ge2", "space_group": "I4/mmm", "property": "relaxed structure and formation energy", "method": {"name": "r²SCAN", "program": "dft", "known_error": "On alloys and other crystals with few anions or none in our tests, it missed measured formation enthalpies by 0.05 eV per atom and volumes by 1.5% on average."}, "notes": ["A learned potential took the relaxation's first steps, and DFT finished it. No distortion of lower symmetry was looked for, except any that an order of spins or orbitals brings, so the crystal may be unstable against one.", "The hull is built from a list of measured and predicted phases of these elements, in the same method. Most of those were relaxed by a learned potential and then loosely by DFT, which in a few left the potential's cell as it was.", "In our tests the cohesive energies of 22 transition metals missed by 0.4 eV per atom on average, and a compound carries its elements' errors in proportion.", "The states at the Fermi level are averaged over about 0.1 eV.", "r²SCAN leaves the 4f electron of trivalent Ce at the Fermi level, which can make an insulator a metal. A partly filled 4f shell has several states in r²SCAN, and a calculation can end in one that is up to 0.1 eV per atom above the lowest.", "r²SCAN can give a metal moments that are too large, or that the real one lacks, and can choose the wrong order.", "The moment on Ce is the spin alone, without the orbital moment, which opposes the spin and is usually larger."], "caution": "Some of these results are doubtful; see the notes after them.", "values": {"formation_energy_eV_per_atom": -0.844, "energy_above_hull_meV_per_atom": 0, "cohesive_energy_eV_per_atom": 4.83, "band_gap_eV": 0.0, "states_at_fermi_level_per_eV_per_atom": 0.57, "unenhanced_sommerfeld_coefficient_mJ_per_K2_per_mol_of_atoms": 1.34, "density_g_per_cm3": 8.69, "volume_Å3_per_atom": 19.05, "magnetic_order": "antiferromagnetic", "kind_of_order_is_decided_in_this_method": true, "net_moment_μB_per_formula_unit": 0.0, "dimensions_of_bonding": 3, "is_polar": false, "nearest_neighbours_Å": {"Ge–Ge": 2.47, "Pd–Ge": 2.52, "Ce–Ge": 3.31}, "neighbours": {"Ce": "8 Ge at 3.31 Å and 8 Pd at 3.33 Å [2 more Ge at 3.80 Å]", "Pd": "4 Ge at 2.52 Å, 4 Pd at 3.07 Å and 4 Ce at 3.33 Å", "Ge": "1 Ge at 2.47 Å, 4 Pd at 2.52 Å and 4 Ce at 3.31 Å [1 more Ce at 3.80 Å]"}, "lowest_mixture_of_other_formulas": [{"formula": "CePd3Ge2", "space_group": "C2/m", "share_of_atoms": 0.48, "formation_energy_eV_per_atom": -0.808, "structure_is_from": "Alexandria"}, {"formula": "Ce2Pd3Ge5", "space_group": "Ibam", "share_of_atoms": 0.4, "formation_energy_eV_per_atom": -0.776, "structure_is_by_analogy": true}, {"formula": "CePdGe", "space_group": "Pnma", "share_of_atoms": 0.12, "formation_energy_eV_per_atom": -0.987, "structure_is_from": "the Materials Project"}], "energy_above_that_mixture_meV_per_atom": -27}, "structure": {"cell": {"a": 4.348, "c": 10.078}, "sites": [["Ce", "2a", 0, 0, 0], ["Pd", "4d", 0, 0.5, 0.25], ["Ge", "4e", 0, 0, 0.3775]], "relaxed_in": "r²SCAN", "before_relaxation": {"source": "a calculated one from the Materials Project", "space_group": "I4/mmm", "cell": {"a": 4.355, "c": 10.055}, "sites": [["Ce", "2a", 0, 0, 0], ["Pd", "4d", 0, 0.5, 0.25], ["Ge", "4e", 0, 0, 0.3773]]}}, "measured": ["The measured magnetic order is antiferromagnetic, down to 1.8 K, by magnetic susceptibility and heat capacity, on a single crystal (Maurya et al., arXiv:1307.5662, 2013).", "The measured ordered moment of its Ce atoms is 0.85 μB, at 1.8 K, by neutron diffraction, on a polycrystal (quoted by Maurya et al., arXiv:1307.5662, 2013). In Ce the orbital moment opposes the spin and is often the larger, so the measured moment can't be compared with a calculated spin, and any nearness of the two is chance.", "The measured Néel temperature is 5.1 K, by magnetic susceptibility and heat capacity, on a single crystal (Maurya et al., arXiv:1307.5662, 2013).", "The measured direction of the moments is along [110], at 1.8 K (quoted by Wilhelm and Jaccard, arXiv:cond-mat/0204559, 2002).", "The measured Weiss temperature is −47 K, along a, for a field along a, from the high-temperature magnetic susceptibility, on a single crystal (Maurya et al., arXiv:1307.5662, 2013).", "The measured Weiss temperature is −5 K, along c, from the high-temperature magnetic susceptibility, on a single crystal (Maurya et al., arXiv:1307.5662, 2013).", "The measured effective moment of the f ion is 2.5 μB, at 300 K, from the magnetic susceptibility, on a polycrystal (Wilhelm and Jaccard, arXiv:cond-mat/0204559, 2002).", "The measured effective moment of the f ion is 2.65 μB, along a, up to 300 K, from a Curie–Weiss fit, on a single crystal (Maurya et al., arXiv:1307.5662, 2013).", "The measured effective moment of the f ion is 2.74 μB, along c, up to 300 K, from a Curie–Weiss fit, on a single crystal (Maurya et al., arXiv:1307.5662, 2013).", "A real order can be non-collinear, or repeat over a longer distance than any of the few arrangements that are calculated.", "An ordered moment that is measured by neutrons includes the orbital part, and in an antiferromagnet is lowered by zero-point fluctuations of the spins, while a calculated one is the spin within a sphere."], "notes_on_the_results": {"notes": ["The formation energy is relative to fcc Ce, fcc Pd (ferromagnetic in r²SCAN, unlike the real metal; the moments lower it by about 10 meV per atom) and diamond Ge.", "Learned potentials relaxed some other structures of this formula and put them higher, and DFT didn't calculate them, so one may still be lower. The nearest is in space group P4/nmm, and is estimated to lie about 10 meV per atom higher.", "The relaxed crystal is itself among the listed phases, one from the Materials Project, and the Materials Project or the COD lists a sample in its space group."]}, "run_times": {"relaxation_and_ground_state": ["r²SCAN single point, 10 runs: from 17 s (5 atoms, 400 k-points, light settings) to 1.8 min (10 atoms, 216 k-points, spin-polarised, light settings) on 4 vCPUs, summing to 8.9 min.", "r²SCAN single point, 2 runs (10 atoms, spin-polarised): 24 s (256 k-points, light settings) and 63 s (480 k-points) on 16 vCPUs (AMD EPYC).", "r²SCAN relaxation (5 atoms, 400 k-points, spin-polarised, 6 steps): 99 s on 4 vCPUs (AMD EPYC).", "r²SCAN relaxation, 3 runs (spin-polarised): from 50 s (5 atoms, 972 k-points, 5 steps) to 1.7 min (10 atoms, 480 k-points, 3 steps) on 16 vCPUs (AMD EPYC), summing to 3.7 min.", "r²SCAN single point with band energies (10 atoms, 480 k-points, bands at 250 k-points, spin-polarised): 93 s on 16 vCPUs (AMD EPYC).", "Together these used 2.5 vCPU-hours."]}}